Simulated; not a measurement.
{"material": "amorphous As₃₁Ge₂₇S₂₇Se₁₅", "family": "infrared chalcogenide glasses", "design": {"base": "Ge", "second": "S", "second_percent": 27, "third": "As", "third_percent": 31, "fourth": "Se", "fourth_percent": 15}, "nominal_atomic_percent": {"As": 31.0, "Ge": 27.0, "S": 27.0, "Se": 15.0}, "method": "One cell of this glass, which learned potentials quenched from the melt and DFT then relaxed. One cell's values scatter about the glass's. The melts were cooled under a load, which was chosen to bring six trial glasses near their measured densities. So fast a quench leaves more disorder than a real glass has, and the composition may really crystallise or unmix. VASP then calculated the cells in r²SCAN+rVV10 at one k-point, without spin. A cell counts as relaxed if no force is over 0.15 eV/Å. A learned potential proposes how the ions follow a strain or a field, and directions in which it slides are pinned. That can leave one cell's modulus a fifth too high. The moduli are Voigt's averages, an upper bound. Neighbours are counted within 0.4 Å of the sum of their covalent radii but not across four-membered rings, and their means are over the atoms. The mean bond length averages each kind of bond's median. The formation energy is from the elements' crystals and molecules, whose runs had their own cutoff and k-meshes, with no correction. The electrons' responses are plain r²SCAN's. The spectrum is of independent electrons on a finer mesh, with the empty bands raised by HSE06's shift. Tauc's line is fitted where α is 100,000 to 400,000 per cm. The index is at 1550 nm, from that spectrum alone. The index leaves out the defects' absorption, below the Tauc gap or under 0.25 eV in r²SCAN. A nearly gapless cell's index can be a fifth from the others'.", "check_against_measurements": {"summary": "Against measurements on chalcogenide films and glasses, this method's mean error, and its root-mean-square error in a change, were: density 3% low and 4% (32 cases, and 1 with no value); Young's modulus 14% low and 20% (32 cases); index 7% high and 11% (18 cases); dielectric constant κ 4% high and 24% (8 cases, and 2 with no value); Tauc gap 22% low and 29% (27 cases). Over amorphous materials of all sorts, they were 1% high and 2% for 50 bond lengths, and 1% high and 13% for 53 coordination numbers. Between like materials the Tauc gap did no better than predicting no change. There were too few cases to judge dielectric constant κ. No formation energy or thermal conductivity was compared.", "properties": {"density": {"bar": "met", "least_change_taken_as_resolved": "10%"}, "Young's modulus": {"bar": "missed, with an error in a change of 20%, against a bar of 13% and 44% for predicting no change", "least_change_taken_as_resolved": "22%"}, "refractive index": {"bar": "missed, with an error in a change of 11%, against a bar of 3.5% and 22% for predicting no change", "least_change_taken_as_resolved": "13%"}, "mean bond length": {"bar": "missed, with an error in a change of 2.7% among films, against a bar of 2% and 22% for predicting no change", "least_change_taken_as_resolved": "4%"}, "mean coordination number": {"bar": "missed, with an error in a change of 13% (15% among films), against a bar of 10% and 69% for predicting no change", "least_change_taken_as_resolved": "17%"}}, "failed": {"Tauc gap, between like materials": "an error in a change of 29%, against a bar of 9% and 24% for predicting no change"}}, "atoms_in_the_cell": {"As": 30, "Ge": 26, "S": 26, "Se": 15}, "density_g_per_cm3": 4.058, "youngs_modulus_gpa": 26.237, "mean_coordination": 2.845, "mean_bond_length_angstrom": 2.387, "formation_energy_ev_per_atom": -0.086, "bulk_modulus_gpa": 21.108, "shear_modulus_gpa": 10.147, "failures": [], "structure_from_the_learned_potential": {"cubic_cell_side_angstrom": 13.589, "positions_angstrom": {"As": [[8.444, 11.695, 13.401], [1.878, 4.386, 11.928], [10.709, 7.89, 10.975], [11.841, 11.146, 13.185], [6.295, 1.375, 5.351], [1.566, 7.681, 10.709], [6.852, 12.502, 9.526], [3.691, 8.398, 11.806], [0.759, 6.464, 12.757], [7.627, 1.107, 1.823], [12.806, 12.981, 7.446], [9.19, 12.544, 10.398], [12.835, 12.715, 9.923], [1.441, 6.14, 6.599], [7.765, 6.424, 3.941], [5.158, 3.902, 7.554], [3.012, 0.383, 3.914], [6.818, 12.345, 1.453], [9.911, 9.716, 0.229], [3.585, 8.717, 4.033], [13.296, 5.561, 9.101], [2.097, 5.476, 9.656], [10.383, 9.146, 2.598], [5.935, 2.682, 9.615], [8.189, 12.885, 3.448], [1.405, 0.565, 9.875], [13.056, 10.938, 1.691], [5.19, 12.924, 4.475], [7.27, 1.045, 8.311], [9.544, 1.12, 9.222]], "Ge": [[0.749, 13.055, 1.563], [5.422, 10.385, 2.836], [0.559, 8.345, 6.473], [2.787, 5.197, 2.384], [3.942, 11.858, 10.639], [0.069, 1.588, 7.958], [10.436, 13.111, 0.536], [12.372, 6.077, 11.341], [7.323, 6.436, 6.441], [11.76, 9.473, 9.263], [9.987, 5.561, 3.439], [2.602, 0.778, 12.333], [7.649, 4.264, 12.229], [9.709, 10.846, 8.711], [0.29, 2.482, 1.226], [2.914, 10.551, 5.563], [4.104, 5.144, 12.65], [10.494, 0.165, 7.138], [7.216, 4.784, 1.838], [12.481, 3.295, 9.199], [8.003, 8.635, 3.016], [1.381, 8.333, 3.073], [11.286, 3.947, 12.372], [11.625, 3.311, 5.984], [9.293, 7.682, 7.728], [3.511, 6.774, 5.588]], "S": [[9.319, 2.791, 12.552], [11.715, 5.224, 4.859], [12.054, 8.45, 7.285], [10.633, 3.668, 7.963], [2.407, 12.008, 12.221], [9.289, 3.735, 2.438], [13.412, 9.103, 4.445], [7.15, 4.157, 6.533], [8.042, 6.022, 13.443], [12.26, 2.315, 11.174], [0.861, 6.155, 2.852], [4.022, 6.373, 0.948], [10.968, 6.994, 1.993], [1.888, 9.89, 7.392], [0.367, 0.777, 13.248], [8.106, 9.32, 8.887], [9.751, 6.392, 9.618], [13.376, 1.044, 2.865], [12.351, 4.002, 0.842], [7.36, 4.389, 9.991], [13.567, 10.568, 10.008], [0.273, 2.821, 6.103], [2.439, 3.119, 1.569], [4.456, 2.036, 6.448], [5.694, 13.058, 11.384], [5.033, 6.651, 11.264]], "Se": [[9.383, 11.754, 6.523], [1.502, 12.305, 4.753], [4.857, 11.573, 6.437], [4.253, 4.94, 4.23], [1.213, 9.453, 0.995], [10.357, 1.509, 5.145], [7.044, 9.964, 4.66], [5.251, 7.4, 7.096], [4.596, 9.691, 9.972], [5.569, 3.266, 13.0], [10.417, 12.384, 2.951], [5.756, 2.062, 3.005], [3.078, 13.007, 8.694], [6.486, 8.831, 1.22], [3.13, 13.076, 1.655]]}}, "structure_relaxed_by_dft": {"cubic_cell_side_angstrom": 13.605, "positions_angstrom": {"As": [[7.852, 10.959, 13.443], [1.885, 4.421, 12.0], [10.654, 7.903, 10.92], [11.948, 10.998, 13.163], [6.323, 1.366, 5.29], [1.585, 7.739, 10.674], [6.802, 12.54, 9.499], [3.698, 8.425, 11.826], [0.795, 6.548, 12.767], [7.591, 1.19, 1.698], [12.831, 13.041, 7.516], [9.084, 12.482, 10.466], [12.844, 12.809, 9.994], [1.333, 6.061, 6.522], [7.738, 6.472, 3.878], [5.151, 3.869, 7.525], [2.981, 0.364, 4.003], [6.623, 12.486, 1.388], [10.082, 9.529, 0.212], [3.669, 8.651, 4.068], [13.32, 5.661, 9.119], [2.12, 5.505, 9.71], [10.552, 9.046, 2.606], [5.976, 2.708, 9.617], [8.097, 12.991, 3.325], [1.415, 0.617, 9.929], [13.107, 10.947, 1.741], [5.172, 12.881, 4.545], [7.321, 1.07, 8.318], [9.559, 1.087, 9.359]], "Ge": [[0.712, 13.121, 1.589], [5.406, 10.577, 2.929], [0.582, 8.306, 6.534], [2.807, 5.221, 2.414], [3.928, 11.898, 10.689], [0.099, 1.634, 7.981], [10.036, 12.407, 0.371], [12.384, 6.16, 11.374], [7.286, 6.428, 6.48], [11.815, 9.55, 9.322], [9.945, 5.516, 3.428], [2.627, 0.842, 12.363], [7.685, 4.321, 12.2], [9.708, 10.835, 8.758], [0.316, 2.545, 1.233], [2.97, 10.476, 5.608], [4.12, 5.194, 12.698], [10.507, 0.202, 7.231], [7.182, 4.837, 1.778], [12.543, 3.372, 9.206], [8.144, 8.698, 3.054], [1.444, 8.354, 3.117], [11.324, 4.021, 12.375], [11.599, 3.281, 5.993], [9.341, 7.706, 7.532], [3.45, 6.727, 5.656]], "S": [[9.371, 2.851, 12.553], [11.645, 5.215, 4.894], [12.1, 8.64, 7.286], [10.64, 3.594, 8.001], [2.397, 12.074, 12.278], [9.238, 3.699, 2.427], [13.495, 9.137, 4.487], [7.11, 4.135, 6.46], [8.094, 6.081, 13.42], [12.342, 2.393, 11.191], [0.866, 6.194, 2.793], [4.067, 6.434, 0.996], [11.056, 6.914, 1.997], [1.976, 9.813, 7.458], [0.377, 0.835, 13.281], [8.127, 9.271, 8.82], [9.932, 6.404, 9.443], [13.351, 1.114, 2.867], [12.458, 4.126, 0.824], [7.414, 4.414, 9.945], [0.017, 10.683, 10.082], [0.233, 2.801, 6.054], [2.477, 3.126, 1.618], [4.495, 1.952, 6.443], [5.674, 13.138, 11.386], [5.036, 6.675, 11.256]], "Se": [[9.427, 11.801, 6.578], [1.533, 12.22, 4.776], [4.868, 11.566, 6.528], [4.237, 4.911, 4.286], [1.312, 9.554, 1.046], [10.288, 1.485, 5.196], [7.137, 10.068, 4.648], [5.201, 7.389, 7.149], [4.687, 9.755, 10.054], [5.623, 3.314, 13.004], [10.319, 12.329, 2.785], [5.696, 2.035, 2.937], [3.031, 12.992, 8.726], [6.736, 9.058, 1.063], [3.111, 13.137, 1.705]]}}, "run_times": ["melt and quench on a learned NEP in LAMMPS, and an anneal on PET-MAD-S 1.6, 6 runs (97 to 103 atoms): 891 to 1,343 s each on 4 vCPUs (AMD EPYC, Intel Xeon).", "r²SCAN+rVV10 relaxation in VASP, 6 runs (97 to 103 atoms): 368 to 1,246 s each on 16 vCPUs (AMD EPYC).", "r²SCAN response to a field in VASP, 4 runs (97 to 103 atoms): 2,167 to 4,250 s each on 16 vCPUs (AMD EPYC).", "r²SCAN+rVV10 force constants in VASP, 4 runs (97 to 103 atoms): 461 to 992 s each on 16 vCPUs (AMD EPYC, Intel Xeon).", "r²SCAN+rVV10 elastic constants in VASP, 6 runs (97 to 103 atoms): 693 to 1,404 s each on 16 vCPUs (AMD EPYC, Intel Xeon).", "HSE06 levels in VASP, 4 runs (97 to 103 atoms): 177 to 228 s each on 16 vCPUs (AMD EPYC).", "r²SCAN optical spectrum in VASP, 4 runs (97 to 103 atoms): 449 to 962 s each on 16 vCPUs (AMD EPYC)."]}